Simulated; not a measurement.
{"formula": "Sr2BiScO6", "space_group": "Fm-3m", "property": "phonon spectrum", "method": {"name": "harmonic phonons by finite displacements in r²SCAN", "program": "Our DFT code for the forces and phonopy 4.13 for the interpolation, with our own scripts for the force constants and sums", "known_error": "In our tests of r²SCAN, 11 of 136 crystals with a measured structure had an imaginary mode, and in 7 crystals whose lowest mode was at 20i to 73i cm⁻¹, VASP's lay within 9 cm⁻¹ of it."}, "notes": ["The force constants are from frozen waves at 6 distinct wavevectors, on a superlattice that is at least 16 Å across.", "The LO–TO splitting is from Born charges and ε∞ found by perturbation theory in our DFT code with r²SCAN.", "The zone's boundary is listed only where a wave doubles the cell.", "The dispersion's lines are in the reciprocal axes of the conventional cell, and run from Γ up to the wave that doubles the primitive cell. A point with * is interpolated, which is least sure for the lowest branches, and can make a real mode imaginary. At ζ = 0 the longitudinal modes have their shift for that direction.", "A negative frequency is an imaginary one.", "The vibrations are calculated without spin–orbit coupling, which can shift them with such heavy atoms.", "The remaining notes are on the crystal's structure and ground state.", "The gap in r²SCAN is typically 20 to 30% too narrow, by our tests."], "caution": "Some of these results are doubtful; see the notes after them.", "structure": {"cell": {"a": 8.243}, "sites": [["Sr", "8c", 0.25, 0.25, 0.25], ["Bi", "4a", 0, 0, 0], ["Sc", "4b", 0.5, 0.5, 0.5], ["O", "24e", 0.2502, 0, 0]], "relaxed_in": "r²SCAN", "starting_structure": "a calculated one from the Open Quantum Materials Database"}, "values": {"has_imaginary_modes": true, "most_imaginary_frequency_cm-1": -173, "most_imaginary_at": "Γ", "highest_frequency_cm-1": 781, "optical_frequencies_at_gamma_cm-1": [-173, -173, -173, 44, 44, 44, 77, 77, 77, 159, 159, 159, 226, 226, 226, 327, 327, 327, 346, 346, 346, 575, 575, 627, 627, 627, 781], "frequencies_at_zone_boundary_cm-1": {"X": [-160, 51, 51, 57, 57, 68, 90, 90, 139, 143, 198, 198, 198, 202, 202, 219, 219, 238, 239, 239, 363, 363, 371, 418, 578, 623, 625, 625, 731, 774], "L": [-63, -28, -28, 54, 54, 65, 68, 68, 75, 75, 88, 90, 167, 206, 206, 268, 276, 276, 289, 289, 320, 320, 366, 401, 573, 573, 623, 623, 762, 778]}, "dispersion_cm-1": {"(ζ, 0, 0)": {"ζ = 0": [-173, -173, -173, 0, 0, 0, 44, 44, 77, 77, 77, 131, 159, 159, 159, 226, 226, 310, 327, 327, 346, 346, 346, 383, 575, 575, 627, 627, 752, 781], "ζ = 1/2": [-167, -81, -81, 47, 47, 68, 68, 74, 80, 80, 109, 157, 180, 181, 181, 226, 226, 265, 298, 298, 357, 357, 359, 397, 576, 593, 626, 626, 743, 779], "ζ = 1": [-160, 51, 51, 57, 57, 68, 90, 90, 139, 143, 198, 198, 198, 202, 202, 219, 219, 238, 239, 239, 363, 363, 371, 418, 578, 623, 625, 625, 731, 774]}, "(ζ, ζ, 0)": {"ζ = 0": [-173, -173, -173, 0, 0, 0, 44, 44, 77, 77, 77, 131, 159, 159, 159, 226, 226, 310, 327, 327, 346, 346, 346, 383, 575, 575, 627, 627, 752, 781], "ζ = 1/2": [-97, -53, -41, 55, 57, 67, 68, 77, 83, 96, 105, 149, 151, 195, 226, 226, 244, 274, 299, 313, 315, 319, 390, 395, 573, 589, 623, 625, 753, 778], "ζ = 1": [-160, 51, 51, 57, 57, 68, 90, 90, 139, 143, 198, 198, 198, 202, 202, 219, 219, 238, 239, 239, 363, 363, 371, 418, 578, 623, 625, 625, 731, 774]}, "(ζ, ζ, ζ)": {"ζ = 0": [-173, -173, -173, 0, 0, 0, 44, 44, 77, 77, 77, 131, 159, 159, 159, 226, 226, 310, 327, 327, 346, 346, 346, 383, 575, 575, 627, 627, 752, 781], "ζ = 1/4*": [-144, -128, -128, 43, 43, 67, 67, 76, 76, 76, 97, 129, 137, 188, 188, 240, 240, 292, 309, 309, 340, 340, 356, 393, 577, 577, 623, 623, 757, 780], "ζ = 1/2": [-63, -28, -28, 54, 54, 65, 68, 68, 75, 75, 88, 90, 167, 206, 206, 268, 276, 276, 289, 289, 320, 320, 366, 401, 573, 573, 623, 623, 762, 778]}}, "density_of_states": {"bin_width_cm-1": 40, "percent_of_modes": [1, 17, 10, 7, 5, 8, 8, 6, 6, 4, 2, 0, 0, 0, 6, 8, 0, 0, 3, 3], "percent_imaginary": 6.7}, "mean_frequency_cm-1": null, "zero_point_energy_meV_per_atom": null, "vibrational_entropy_J_per_K_mol_atoms": null, "isochoric_heat_capacity_J_per_K_mol_atoms": null}, "ground_state": {"method": "r²SCAN", "program": "our DFT code", "energy_above_hull_meV_per_atom": 47, "magnetic_order": "none"}, "notes_on_the_results": {"notes": ["There are imaginary modes at 6 of the 6 wavevectors that were calculated. The lowest calculated mode is 173i cm⁻¹ at Γ. It has 100% of its kinetic energy on O. O moves furthest. So the crystal would distort at 0 K, unless zero-point motion prevents it. Heat can make such a structure stable, which harmonic phonons can't show.", "The optical frequencies at Γ are without the shift of the longitudinal modes, which takes none above the highest.", "The sums over the modes don't count as values, since they need every mode to be real. With every imaginary mode, which is 6.7% of all, taken as a real one of the same size, the sums over the zone give a mean frequency of 278 cm⁻¹, a zero-point energy of 51.6 meV per atom, and at 298 K an entropy of 28.7 and a heat capacity of 20.7 J/(K·mol of atoms). The lowest gap in the spectrum runs from 418 to 573 cm⁻¹.", "The remaining notes are on the crystal's structure and ground state.", "The crystal lies 47 meV per atom above another structure of this formula, one from Alexandria in space group P2_1/c."]}, "run_times": {"this_property": ["Our DFT code, r²SCAN single point, 5 runs (10 atoms, 128 k-points): 8 to 26 s each on 4 vCPUs (Intel Xeon), summing to 1.8 min.", "Our DFT code, r²SCAN single point, 20 runs: from 8 s (20 atoms, 64 k-points) to 57 s (40 atoms, 32 k-points) on 16 vCPUs, summing to 7.8 min.", "Our DFT code, r²SCAN DFPT permittivity and Born charges with their ground state (10 atoms, 5×5×5 k-mesh, further k-points of its own for the field's response): 17 s on 4 vCPUs (Intel Xeon).", "phonopy, phonon spectrum and thermal properties from given force constants (10 atoms): 2 s on 4 vCPUs (Intel Xeon).", "phonopy, phonon density of states from given force constants (10 atoms): 2 s on 4 vCPUs (Intel Xeon).", "phonopy, phonon dispersion from given force constants (10 atoms): 2 s on 4 vCPUs (Intel Xeon).", "Together these used 2.2 vCPU-hours."]}}